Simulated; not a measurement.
{"reaction": "[Y(HSO₄)(H₂O)₈]²⁺ ⇌ [Y(SO₄)(H₂O)₇]⁺ + H₂O + H⁺", "what": "Loss of a proton from Y(III) with 1 × sulfate, at a net charge of +2", "ligand": {"name": "sulfate", "as_a_neutral_molecule": "H₂SO₄", "SMILES_without_its_movable_protons,_and_with_its_donors_numbered": "[O-:1]S([O-:2])(=[O:3])=[O:4]"}, "about": "An equilibrium in water at 25 °C and infinite dilution, of the sort that decides what wet etches, cleans and polishes dissolve and keep in solution. A complex here has one central atom, and is given in its lowest form found, with whatever number of bound waters that has. Ions and ligands are crossed to fill series, so many of these species would really precipitate, polymerise or react further, or form too slowly to be seen, and none of that is considered.", "series": ["Loss of a proton from M(III) with 1 × sulfate, at a net charge of +2", "Loss of a proton from Y(III) with 1 × L, at a net charge of +2", "Loss of a proton from Y(III) with n × sulfate, at a net charge of +4 − 2n", "Loss of a proton from Y(III) with 1 × sulfate, at a net charge of q"], "method": {"solvent": "There are two models of the water, both inside a continuum. The fuller one gives each solute 12 explicit outer waters, beyond any that are bound to its centre. The other has no outer waters. The continuum has no hydrogen bonds, and hydrates small or highly charged ions too weakly, so without outer waters a reaction that neutralises charge is often too favourable by many powers of ten.", "structures": "The learned potential OrbMol-v2, with a cheap continuum and corrections from DFT, searched the number of bound waters, the donors, the protons' places, the shape and the conformation. The lowest forms were then relaxed in B3LYP-D4 by PySCF, in C-PCM water with SMD's radii, with def2-SVP on H to F, def2-TZVP on heavier atoms (less the main groups' f functions), and diffuse functions on N, chalcogens and halogens. They were ranked by their free energy in ωB97M-V, the main method, less 8 kJ/mol for each bound water, which is our estimate of its gain from outer waters. The lowest was given outer waters, as were any close second and any likely form with one or two more bound waters, which may last only among outer ones. The lowest of those was then taken, by that method and the potential's vibrations, or by DFT's own where those were in doubt. It's used in every method. The model with no outer waters uses the form from which that cluster was begun, which needn't be its own lowest. Except under its clusters, a species is described below as it is with no outer waters.", "outer_waters": "The learned potential searched about 250 arrangements of the outer waters on that form, and B3LYP-D4 relaxed the whole of the likeliest cluster in which the solute keeps its protons and ligands. Its vibrations are from one-sided differences of DFT's forces, less the potential's estimate of their anharmonic error. A solute X has the chemical potential of X(H₂O)₁₂, less that of (H₂O)₁₂ at a twelfth of the liquid's concentration. One minimum so stands for the liquid's many arrangements. Bound waters may come off as it relaxes, which leaves more than 12 outer ones, and those further ones are subtracted at water's own chemical potential. The solute's conformation isn't searched again among the waters, so it may keep an inner hydrogen bond that they would really open. A free ligand, or an ion with only water's ligands, usually has the mean of two or three independent searches. Any CCSD(T) value with outer waters is ωB97M-V's, plus what CCSD(T) changes in the reaction without them, in which each proton is for this counted as H₃O⁺ less H₂O. There is none if a species has another form among the waters.", "free_energies": "All methods share the terms for nuclear motion: a rigid rotor with B3LYP-D4's unscaled harmonic vibrations, from differences of its forces, with Grimme's free-rotor entropy for modes under about 100 cm⁻¹. Small imaginary wavenumbers, which waters' nearly free turns often give, count as real. The terms include the spin's multiplicity and the symmetry number, which for a complex and its clusters is that of its donors on the nearest ideal polyhedron, halved if it's chiral and its ligand isn't. A linear complex has the whole molecule's, if that is larger. Other forms, conformers and orbital degeneracy aren't counted. Solutes are at 1 mol/L, and water is the pure liquid.", "energies": "Final energies are single points by PySCF, in the def2-TZVPD basis with density fitting, in SMD's continuum of water at 25 °C, with SMD18's radii for Br and I and at least 2 Å for each metal. Elements past Kr have def2's scalar-relativistic core potentials, and there is no other relativity, no spin–orbit coupling and no counterpoise correction. The second continuum is C-PCM, with 1.2 times the van der Waals radii (1.32 Å for H, and at least 2.4 Å for metals) and no surface tensions. The values in a vacuum are on the same structures. There most ions with two or more negative charges don't bind their last electrons, which only the basis holds in.", "water": "With outer waters, a water molecule's chemical potential is the step from (H₂O)₁₂ to (H₂O)₁₃, by the means of about 16 searches of each. Without them, it's that of one molecule in the continuum, at 55.34 mol/L.", "protons": "With outer waters, the proton's chemical potential is calculated, as the step from (H₂O)₁₂ to H⁺(H₂O)₁₂. Without them it isn't calculated: its hydration free energy is −1112.5 kJ/mol, which Tissandier and colleagues derived from measurements (as given by Kelly, Cramer and Truhlar, J. Phys. Chem. B 111, 408).", "properties": "Charges, spins and Wiberg's bond orders are of ωB97M-V's orbitals in SMD, in intrinsic atomic orbitals that are built on the free atoms' Hartree–Fock orbitals. The frontier levels are that calculation's too, where the lowest empty one is often a diffuse state, and the dipole is about the centre of mass.", "tests": "Of 464 species that were searched again with twice the starts, 13 came out over 14 kJ/mol lower with outer waters, which is 2.5 powers of ten in a constant, and 13 as much higher. The largest fall was 25 kJ/mol. Of 925 searches of outer waters on ions that had several, 1 ended over 25 kJ/mol above their middle one, or the lower of two. Such a stray is left out, but wouldn't be noticed in a complex with a ligand, which nearly always has only one. In 189 reactions with no outer waters, ωB97M-V/def2-QZVPPD was 2.9 kJ/mol from the main method on average (4.2% of their free energies' mean size). In 189 reactions with no outer waters, ωB97M-V by Psi4 was 0.9 kJ/mol from the main method on average (1.3% of their free energies' mean size).", "runs": "The runs below include those on rival forms, whose warnings needn't apply to the forms that are used."}, "results": [{"model": "with 12 outer waters", "equation": "[Y(HSO₄)(H₂O)₈]²⁺ ⇌ [Y(SO₄)(H₂O)₇]⁺ + H₂O + H⁺", "known_error": "Against 183 pKa values of complexes and oxoacids that were measured, or follow from measured constants, ωB97M-V's values with 12 outer waters were 1.6 powers of ten off on average (26% of their mean size), with a mean error of −0.3. The other methods' average misses were: PBE0-D3(BJ) 2.2, r²SCAN-D4 2.6, CCSD(T) 2.1 (on 81). Between like-charged cases that differ only in the ion or the ligand, the 1548 changes were off by 55% of their measured mean size, and 90% of the 1221 of a power of ten or more had the right sign. Within one oxidation state, the 563 changes were off by 80% of their measured mean size, and 85% of the 362 of a power of ten or more had the right sign. The check of ωB97M-V, whose marks were 2 powers of ten, 50% and 85%, was missed. For the 27 with this case's charges, the mean error was −0.4, with a standard deviation of 1.6. Too few have this ion or this ligand to give an error for those.", "scatter": "Independent searches of one solute's outer waters scatter by about 6 kJ/mol, which here is a standard deviation of about 1.4 in the value.", "pKa": {"ωB97M-V": -3.7, "PBE0-D3(BJ)": -7.6, "r²SCAN-D4": -5.8}, "agreement": "The 3 methods agree in sign, and span 3.9, or 105% of ωB97M-V's value. They share the structures and the model of the water, whose errors aren't in that spread."}, {"model": "with no outer waters", "equation": "[Y(HSO₄)(H₂O)₈]²⁺ ⇌ [Y(SO₄)(H₂O)₇]⁺ + H₂O + H⁺", "known_error": "Against 184 pKa values of complexes and oxoacids that were measured, or follow from measured constants, ωB97M-V's values with no outer waters were 3.7 powers of ten off on average (61% of their mean size), with a mean error of −1.6. The other methods' average misses were: PBE0-D3(BJ) 3.7, r²SCAN-D4 3.6, LC-ωPBE-D3(BJ) 3.8, CCSD(T) 4.3 (on 98). Between like-charged cases that differ only in the ion or the ligand, the 1583 changes were off by 91% of their measured mean size, and 87% of the 1256 of a power of ten or more had the right sign. Within one oxidation state, the 564 changes were off by 118% of their measured mean size, and 85% of the 363 of a power of ten or more had the right sign. The check of ωB97M-V, whose marks were 2 powers of ten, 50% and 85%, was missed. For the 27 with this case's charges, the mean error was −3.1, with a standard deviation of 2.6. Too few have this ion or this ligand to give an error for those.", "pKa": {"ωB97M-V": -7.5, "PBE0-D3(BJ)": -5.9, "r²SCAN-D4": -5.8, "LC-ωPBE-D3(BJ)": -6.2}, "agreement": "The 4 methods agree in sign, and span 1.7, or 23% of ωB97M-V's value. They share the structures and the model of the water, whose errors aren't in that spread.", "in_another_continuum": {"ωB97M-V in C-PCM": -8.7}}], "free_energy's_parts_kJ_per_mol": {"ωB97M-V energy in a vacuum": 756.2, "ωB97M-V SMD solvation": 403.8, "the protons' cited hydration": -1112.5, "B3LYP-D4 nuclear motion, with spin and symmetry": -90.2, "total with no outer waters": -42.8, "ωB97M-V change to the model with outer waters": 21.8, "total with 12 outer waters": -21.0}, "species": [{"species": "[Y(HSO₄)(H₂O)₈]²⁺", "spin": "singlet", "coordination_number": 9, "shape": "tricapped trigonal prismatic", "bonds_to_the_centre": [{"donor": "sulfuryl O of HSO₄", "B3LYP-D4_lengths_Å": [2.454], "ωB97M-V_bond_orders": [0.31]}, {"donor": "H₂O", "B3LYP-D4_lengths_Å": [2.401, 2.413, 2.418, 2.422, 2.43, 2.469, 2.481, 2.527], "ωB97M-V_bond_orders": [0.33, 0.31, 0.31, 0.31, 0.3, 0.28, 0.27, 0.24]}], "ωB97M-V_charges_e": {"Y": 1.45, "HSO₄": -0.8, "H₂O, on average": 0.17}, "the_ligands'_movable_protons_are_on": {"sulfuryl O": 1}, "most_positive_proton": {"on": "O", "ωB97M-V_charge_e": 0.437, "B3LYP-D4_bond_length_Å": 0.972}, "ωB97M-V_levels_eV": {"highest filled": -10.852, "lowest empty": 0.294}, "ωB97M-V_dipole_D": 29.52, "ωB97M-V_SMD_solvation_energy_kJ_per_mol": -1094.8, "B3LYP-D4_zero_point_energy_kJ_per_mol": 590.6, "symmetry_number": 2, "searched": {"relaxations by the learned potential": 220, "constitutions ranked by DFT": 20, "forms that DFT began to relax": 9}, "other_forms": [{"form": "[Y(HSO₄)(H₂O)₇]²⁺", "spin": "singlet", "shape": "dodecahedral", "donors": {"sulfuryl O of HSO₄": 1, "H₂O": 7}, "the_ligands'_movable_protons_are_on": {"sulfuryl O": 1}, "free_energy_above_it_with_no_outer_waters_kJ_per_mol": {"ωB97M-V": -14.9, "PBE0-D3(BJ)": -20.0, "r²SCAN-D4": -13.4, "LC-ωPBE-D3(BJ)": -21.2}}, {"form": "[Y(HSO₄)(H₂O)₆]²⁺", "spin": "singlet", "shape": "dodecahedral", "donors": {"sulfuryl O of HSO₄": 2, "H₂O": 6}, "the_ligands'_movable_protons_are_on": {"sulfuryl O": 1}, "free_energy_above_it_with_no_outer_waters_kJ_per_mol": {"ωB97M-V": -3.7, "PBE0-D3(BJ)": -7.9, "r²SCAN-D4": -0.1, "LC-ωPBE-D3(BJ)": -12.4}}], "B3LYP-D4_harmonic_wavenumbers_cm⁻¹": "22 54 71 82 96 100 107 113 124 130 136 144 146 155 160 161 173 178 184 190 198 198 204 220 224 229 240 250 260 273 279 284 300 312 332 340 346 350 356 378 380 404 422 481 487 499 506 516 521 528 533 540 558 566 580 747 768 802 1030 1128 1222 1324 1551 1557 1565 1571 1572 1579 1583 1593 3242 3450 3713 3745 3751 3755 3756 3758 3761 3795 3805 3826 3830 3833 3833 3837 3838", "B3LYP-D4_atoms_Å": "Y 0.000 0.000 0.000; O -0.341 -0.557 -2.365; S -1.133 -0.067 -3.511; O -2.653 -0.335 -3.115; O -0.934 -0.828 -4.719; O -0.976 1.380 -3.660; O -0.697 1.674 1.607; O 1.133 -1.099 1.825; O -0.446 -2.356 -0.396; O 2.036 -0.765 -1.057; O 0.235 2.010 -1.292; O -2.367 0.621 -0.631; O -1.709 -0.884 1.567; O 1.959 1.278 0.789; H -2.785 -0.001 -2.184; H -0.243 2.530 1.574; H -1.643 1.879 1.670; H 0.738 -1.919 2.162; H 2.079 -1.288 1.715; H -0.346 -2.573 -1.338; H 0.081 -3.010 0.090; H 1.947 -0.852 -2.020; H 2.806 -0.195 -0.906; H -0.195 1.996 -2.179; H -0.042 2.836 -0.866; H -2.910 0.253 0.088; H -2.527 1.580 -0.619; H -1.647 -0.622 2.499; H -1.810 -1.849 1.569; H 2.086 2.153 0.388; H 2.064 1.410 1.744", "forms_compared_with_outer_waters": {"about": "Each is from its own search, and as DFT left it. Their free energies are by ωB97M-V and the learned potential's vibrations, and are unsure by about 10 kJ/mol. ", "forms": [{"form": "[Y(HSO₄)(H₂O)₈]²⁺", "spin": "singlet", "shape": "tricapped trigonal prismatic", "donors": {"sulfuryl O of HSO₄": 1, "H₂O": 8}, "the_ligands'_movable_protons_are_on": {"sulfuryl O": 1}, "free_energy_kJ_per_mol": 0}, {"form": "[Y(HSO₄)(H₂O)₇]²⁺", "spin": "singlet", "shape": "dodecahedral", "donors": {"sulfuryl O of HSO₄": 1, "H₂O": 7}, "the_ligands'_movable_protons_are_on": {"sulfuryl O": 1}, "free_energy_kJ_per_mol": 0}]}, "its_clusters_with_outer_waters": [{"hydrogen_bonds_given_to_the_outer_waters": 13, "hydrogen_bonds_taken_from_them": 5, "ωB97M-V_charge_on_them_e": 0.66, "B3LYP-D4_bonds_to_the_centre_Å": {"sulfuryl O of HSO₄": [2.432], "H₂O": [2.383, 2.421, 2.434, 2.443, 2.466, 2.498, 2.52, 2.581]}, "ωB97M-V_chemical_potential_less_that_with_no_outer_waters_kJ_per_mol": -24.9}], "the_first_cluster's_B3LYP-D4_atoms_Å": "Y 0.000 0.000 0.000; O -0.661 -0.380 -2.310; S -1.528 0.147 -3.374; O -2.974 0.214 -2.743; O -1.639 -0.771 -4.496; O -1.146 1.507 -3.745; O -0.403 1.710 1.698; O 1.393 -1.017 1.718; O -0.537 -2.370 -0.416; O 1.822 -0.778 -1.324; O -0.044 2.115 -1.179; O -2.432 0.507 -0.264; O -1.236 -0.958 1.976; O 2.144 1.384 0.387; H -2.866 0.370 -1.734; H 0.308 1.733 2.371; H -1.241 1.608 2.199; H 0.785 -1.551 2.254; H 2.194 -1.572 1.536; H -0.746 -2.557 -1.358; H 0.220 -2.972 -0.203; H 1.764 -1.597 -1.879; H 2.753 -0.699 -1.035; H -0.371 2.128 -2.100; H -0.391 2.929 -0.746; H -3.078 -0.081 0.216; H -2.702 1.423 0.020; H -1.862 -0.308 2.361; H -1.772 -1.760 1.804; H 2.015 2.223 -0.083; H 2.251 1.612 1.337; O -2.723 -3.154 1.046; H -2.632 -4.017 1.476; H -1.966 -3.071 0.419; O -3.282 2.878 0.670; H -4.081 3.233 0.254; H -2.561 3.523 0.477; O 1.936 1.331 3.105; H 1.899 0.368 2.922; H 2.473 1.454 3.902; O -4.314 -0.860 1.105; H -4.086 -0.384 1.926; H -3.902 -1.746 1.195; O 3.602 -2.452 1.106; H 4.193 -2.716 1.828; H 4.056 -1.721 0.624; O -2.916 1.112 2.817; H -3.256 1.798 2.206; H -3.108 1.415 3.736; O 4.326 -0.190 -0.227; H 5.033 0.166 -0.786; H 3.753 0.568 0.029; O 1.639 -3.998 -0.059; H 1.596 -4.891 0.315; H 2.395 -3.548 0.382; O -1.021 -3.205 -3.097; H -1.488 -4.014 -3.354; H -1.319 -2.509 -3.717; O -1.070 4.380 0.029; H -0.542 4.695 0.780; H -1.176 5.152 -0.550; O 1.741 -3.131 -2.710; H 0.797 -3.208 -2.972; H 1.785 -3.619 -1.860; O -3.376 1.832 5.427; H -4.246 1.544 5.746; H -3.355 2.785 5.605"}, {"species": "[Y(SO₄)(H₂O)₇]⁺", "spin": "singlet", "coordination_number": 8, "shape": "square antiprismatic", "bonds_to_the_centre": [{"donor": "sulfuryl O of SO₄", "B3LYP-D4_lengths_Å": [2.291], "ωB97M-V_bond_orders": [0.45]}, {"donor": "H₂O", "B3LYP-D4_lengths_Å": [2.398, 2.399, 2.408, 2.411, 2.414, 2.421, 2.443], "ωB97M-V_bond_orders": [0.33, 0.32, 0.31, 0.3, 0.31, 0.3, 0.29]}], "ωB97M-V_charges_e": {"Y": 1.46, "SO₄": -1.52, "H₂O, on average": 0.15}, "most_positive_proton": {"on": "O", "ωB97M-V_charge_e": 0.434, "B3LYP-D4_bond_length_Å": 0.971}, "ωB97M-V_levels_eV": {"highest filled": -9.959, "lowest empty": 0.363}, "ωB97M-V_dipole_D": 36.44, "ωB97M-V_SMD_solvation_energy_kJ_per_mol": -660.2, "B3LYP-D4_zero_point_energy_kJ_per_mol": 490.2, "symmetry_number": 1, "searched": {"relaxations by the learned potential": 220, "constitutions ranked by DFT": 32, "forms that DFT began to relax": 9}, "other_forms": [{"form": "[Y(SO₄)(H₂O)₈]⁺", "spin": "singlet", "shape": "tricapped trigonal prismatic", "donors": {"sulfuryl O of SO₄": 1, "H₂O": 8}, "free_energy_above_it_with_no_outer_waters_kJ_per_mol": {"ωB97M-V": 11.2, "PBE0-D3(BJ)": 18.5, "r²SCAN-D4": 10.4, "LC-ωPBE-D3(BJ)": 19.1}}, {"form": "[Y(SO₄)(H₂O)₆]⁺", "spin": "singlet", "shape": "square antiprismatic", "donors": {"sulfuryl O of SO₄": 2, "H₂O": 6}, "free_energy_above_it_with_no_outer_waters_kJ_per_mol": {"ωB97M-V": -1.8, "PBE0-D3(BJ)": -0.3, "r²SCAN-D4": 1.3, "LC-ωPBE-D3(BJ)": -3.3}}], "B3LYP-D4_harmonic_wavenumbers_cm⁻¹": "18 36 44 60 70 78 91 104 112 118 122 138 143 145 147 160 165 174 182 185 210 231 241 252 255 272 275 286 295 300 307 319 321 326 344 352 431 447 463 465 479 488 514 538 572 578 591 614 861 907 947 991 1049 1143 1548 1564 1569 1571 1584 1590 1607 3181 3226 3753 3754 3755 3758 3758 3804 3808 3829 3834 3834 3834 3838", "B3LYP-D4_atoms_Å": "Y 0.000 0.000 0.000; O 0.202 -0.725 2.164; S 0.177 -2.065 2.872; O 1.234 -2.913 2.255; O 0.421 -1.863 4.300; O -1.161 -2.668 2.627; O 2.368 0.366 0.292; O -1.863 -1.467 0.352; O -0.451 -0.816 -2.234; O 0.591 1.893 -1.427; O -2.026 1.148 -0.625; O 1.152 -2.086 -0.270; O 0.010 1.917 1.458; H 0.387 2.751 1.137; H -0.894 -0.192 -2.832; H 0.060 2.032 -2.228; H 2.741 1.262 0.264; H -2.833 0.798 -0.213; H -1.737 -2.021 1.171; H 0.720 -2.753 -0.826; H -2.070 2.112 -0.521; H 1.516 1.940 -1.716; H 0.400 1.762 2.333; H -2.089 -2.078 -0.366; H 1.284 -2.518 0.621; H 0.302 -1.167 -2.738; H 2.988 -0.198 -0.198", "forms_compared_with_outer_waters": {"about": "Each is from its own search, and as DFT left it. Their free energies are by ωB97M-V and the learned potential's vibrations, and are unsure by about 10 kJ/mol. ", "forms": [{"form": "[Y(SO₄)(H₂O)₇]⁺", "spin": "singlet", "shape": "square antiprismatic", "donors": {"sulfuryl O of SO₄": 1, "H₂O": 7}, "free_energy_kJ_per_mol": 0}, {"form": "[Y(SO₄)(H₂O)₈]⁺", "spin": "singlet", "shape": "tricapped trigonal prismatic", "donors": {"sulfuryl O of SO₄": 1, "H₂O": 8}, "free_energy_kJ_per_mol": 15}]}, "its_clusters_with_outer_waters": [{"hydrogen_bonds_given_to_the_outer_waters": 11, "hydrogen_bonds_taken_from_them": 10, "ωB97M-V_charge_on_them_e": 0.33, "B3LYP-D4_bonds_to_the_centre_Å": {"sulfuryl O of SO₄": [2.278], "H₂O": [2.38, 2.4, 2.427, 2.447, 2.462, 2.463, 2.467]}, "ωB97M-V_chemical_potential_less_that_with_no_outer_waters_kJ_per_mol": -19.2}], "the_first_cluster's_B3LYP-D4_atoms_Å": "Y 0.000 0.000 0.000; O 0.103 -0.945 2.071; S 0.024 -2.243 2.811; O 1.190 -3.073 2.411; O 0.041 -1.942 4.251; O -1.236 -2.929 2.418; O 2.306 0.227 0.543; O -1.950 -1.378 0.242; O -0.248 -0.554 -2.386; O 0.969 1.913 -1.220; O -1.962 1.265 -0.787; O 0.994 -2.203 -0.386; O -0.183 1.740 1.682; H 0.451 2.494 1.517; H -0.447 0.252 -2.912; H 0.408 2.170 -1.984; H 2.907 0.389 -0.215; H -2.713 0.659 -0.894; H -1.843 -2.061 0.942; H 0.428 -2.940 -0.767; H -2.274 1.954 -0.138; H 1.839 1.652 -1.607; H -0.022 1.431 2.606; H -2.245 -1.831 -0.581; H 1.335 -2.566 0.456; H 0.600 -0.917 -2.736; H 2.755 -0.416 1.144; O 3.391 -1.473 2.357; H 4.223 -1.948 2.212; H 2.683 -2.159 2.429; O 1.515 3.661 0.934; H 2.372 3.393 1.350; H 1.485 3.208 0.066; O -1.165 -5.293 1.035; H -1.202 -4.474 1.586; H -2.051 -5.679 1.094; O -2.307 -2.364 -2.285; H -3.036 -2.281 -2.917; H -1.631 -1.692 -2.537; O 0.325 0.889 4.292; H 0.139 -0.073 4.380; H -0.048 1.309 5.081; O 3.352 0.795 -1.928; H 3.137 -0.060 -2.371; H 4.182 1.117 -2.308; O 2.277 -1.571 -2.725; H 2.586 -2.298 -3.286; H 2.058 -1.965 -1.849; O 3.793 2.913 2.276; H 3.553 2.144 2.858; H 4.493 2.578 1.695; O -0.441 -4.204 -1.375; H -1.214 -3.734 -1.755; H -0.772 -4.643 -0.554; O -0.939 1.996 -3.203; H -1.590 1.945 -2.469; H -1.337 2.528 -3.908; O -2.579 2.961 1.191; H -1.721 2.636 1.557; H -2.440 3.904 1.010; O 3.101 0.845 3.922; H 2.133 0.895 4.090; H 3.227 0.003 3.435"}], "run_times": ["a search by a learned potential (OrbMol-v2, with a cheap continuum), with single points and forces by B3LYP-D4 in C-PCM water in PySCF, 2 runs (30 to 31 atoms): 762 to 1,173 s each on 16 vCPUs (AMD EPYC, Intel Xeon).", "relaxation of the likeliest forms by B3LYP-D4 in C-PCM water, in PySCF, 2 runs (30 to 31 atoms): 1,021 to 1,531 s each on 16 vCPUs (AMD EPYC, Intel Xeon).", "a search by a learned potential (OrbMol-v2, with a cheap continuum), with single points by B3LYP-D4 in C-PCM water in PySCF (3 atoms): 18 s on 8 vCPUs (AMD EPYC).", "relaxation of the likeliest forms by B3LYP-D4 in C-PCM water, in PySCF (3 atoms): 17 s on 4 vCPUs (AMD EPYC).", "vibrations by B3LYP-D4 in C-PCM water, in PySCF (3 atoms): 5 s on 4 vCPUs (AMD EPYC).", "def2-TZVPD single points in PySCF, in four functionals in SMD water, and in ωB97M-V also in C-PCM and a vacuum, 4 runs (3 to 25 atoms): 11 to 1,051 s each on 4 vCPUs (AMD EPYC, Intel Xeon).", "def2-TZVPD single points in PySCF, in four functionals in SMD water, and in ωB97M-V also in C-PCM and a vacuum, 5 runs (27 to 31 atoms): 581 to 1,227 s each on 8 vCPUs (AMD EPYC, Intel Xeon).", "vibrations by B3LYP-D4 in C-PCM water, in PySCF, 5 runs (24 to 30 atoms): 878 to 2,284 s each on 16 vCPUs (AMD EPYC, Intel Xeon).", "vibrations by B3LYP-D4 in C-PCM water, in PySCF (31 atoms): 1,500 s on 32 vCPUs (AMD EPYC).", "a search of outer waters by a learned potential (OrbMol-v2, with a cheap continuum), 4 runs (63 to 67 atoms): 1,085 to 1,724 s each on 32 vCPUs (AMD EPYC, Intel Xeon).", "relaxation with outer waters by B3LYP-D4 in C-PCM water, in PySCF, 4 runs (63 to 67 atoms): 776 to 1,992 s each on 32 vCPUs (AMD EPYC, Intel Xeon).", "def2-TZVPD single points in PySCF, in three functionals in SMD water, 4 runs (63 to 67 atoms): 1,193 to 1,484 s each on 32 vCPUs (AMD EPYC, Intel Xeon).", "vibrations with outer waters by B3LYP-D4 in C-PCM water, in PySCF, 8 runs (63 to 67 atoms): 2,803 to 9,303 s each on 32 vCPUs (AMD EPYC, Intel Xeon)."]}